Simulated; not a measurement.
{"formula": "Ca3Zr3WN8", "space_group": "R-3m", "property": "phonon spectrum", "method": {"name": "harmonic phonons by finite displacements in r²SCAN", "program": "Our DFT code for the forces and phonopy 4.13 for the interpolation, with our own scripts for the force constants and sums", "known_error": "In our tests of r²SCAN, 11 of 136 crystals with a measured structure had an imaginary mode, and in 7 crystals whose lowest mode was at 20i to 73i cm⁻¹, VASP's lay within 9 cm⁻¹ of it."}, "notes": ["The force constants are from frozen waves at 4 distinct wavevectors, on a superlattice that is at least 12 Å across.", "The LO–TO splitting is from Born charges and ε∞ found by perturbation theory in our DFT code with r²SCAN.", "The zone's boundary is listed only where a wave doubles the cell.", "The dispersion's lines are in the reciprocal axes of the conventional cell, and run from Γ up to the wave that doubles the primitive cell. A point with * is interpolated, which is least sure for the lowest branches, and can make a real mode imaginary. At ζ = 0 the longitudinal modes have their shift for that direction.", "A negative frequency is an imaginary one.", "Wavevectors q are in the reciprocal axes of the conventional cell.", "The values leave out spin–orbit coupling."], "caution": "Some of these results are doubtful; see the notes after them.", "values": {"has_imaginary_modes": true, "most_imaginary_frequency_cm-1": -158, "most_imaginary_at": "Γ", "highest_frequency_cm-1": 699, "optical_frequencies_at_gamma_cm-1": [-158, -158, -91, 55, 78, 78, 149, 168, 168, 207, 207, 229, 229, 270, 273, 273, 301, 334, 334, 350, 350, 374, 396, 408, 418, 418, 429, 438, 440, 440, 457, 457, 476, 507, 507, 520, 554, 554, 643, 654, 654, 699], "frequencies_at_zone_boundary_cm-1": {"q = (0, 0, 3/2)": [-138, -138, -55, 68, 68, 93, 128, 155, 155, 156, 167, 167, 197, 197, 252, 252, 260, 260, 305, 305, 319, 331, 338, 367, 367, 414, 425, 433, 438, 438, 455, 455, 472, 472, 484, 513, 513, 517, 548, 548, 618, 637, 637, 651, 697], "q = (0, 1/2, 1)": [-84, -35, 78, 115, 133, 139, 160, 163, 171, 194, 209, 224, 226, 227, 232, 263, 267, 274, 275, 294, 306, 320, 346, 359, 370, 393, 400, 429, 432, 453, 460, 461, 481, 484, 484, 513, 531, 535, 541, 584, 594, 626, 628, 637, 691], "q = (1/2, 0, 1/2)": [-80, -26, 90, 94, 120, 129, 139, 147, 192, 194, 207, 226, 226, 234, 238, 249, 259, 264, 291, 300, 319, 320, 352, 361, 372, 384, 394, 416, 427, 437, 453, 465, 466, 482, 487, 522, 532, 539, 567, 576, 594, 615, 646, 646, 692]}, "dispersion_cm-1": {"(ζ, 0, 0)": {"ζ = 0": [-158, -91, -34, 0, 0, 0, 55, 78, 106, 149, 168, 182, 207, 219, 229, 270, 273, 273, 301, 324, 334, 341, 350, 374, 396, 408, 416, 418, 429, 438, 440, 440, 457, 457, 476, 507, 507, 520, 554, 554, 629, 643, 654, 654, 699], "ζ = 3/4*": [-111, -41, 70, 82, 112, 118, 126, 140, 154, 169, 187, 193, 210, 239, 247, 254, 258, 272, 297, 308, 309, 341, 354, 368, 387, 394, 407, 422, 422, 436, 439, 461, 463, 467, 487, 518, 519, 525, 551, 552, 625, 632, 638, 645, 696], "ζ = 3/2": [-84, -35, 78, 115, 133, 139, 160, 163, 171, 194, 209, 224, 226, 227, 232, 263, 267, 274, 275, 294, 306, 320, 346, 359, 370, 393, 400, 429, 432, 453, 460, 461, 481, 484, 484, 513, 531, 535, 541, 584, 594, 626, 628, 637, 691]}, "(ζ, ζ, 0)": {"ζ = 0": [-158, -91, -34, 0, 0, 0, 55, 78, 106, 149, 168, 182, 207, 219, 229, 270, 273, 273, 301, 324, 334, 341, 350, 374, 396, 408, 416, 418, 429, 438, 440, 440, 457, 457, 476, 507, 507, 520, 554, 554, 629, 643, 654, 654, 699], "ζ = 1/3*": [-27, 62, 64, 111, 121, 142, 156, 167, 183, 203, 206, 220, 221, 242, 248, 253, 266, 282, 287, 309, 315, 346, 348, 360, 363, 370, 371, 425, 428, 445, 461, 468, 468, 472, 476, 526, 535, 540, 566, 579, 588, 620, 630, 637, 692], "ζ = 1/2": [-84, -35, 78, 115, 133, 139, 160, 163, 171, 194, 209, 224, 226, 227, 232, 263, 267, 274, 275, 294, 306, 320, 346, 359, 370, 393, 400, 429, 432, 453, 460, 461, 481, 484, 484, 513, 531, 535, 541, 584, 594, 626, 628, 637, 691]}, "(0, 0, ζ)": {"ζ = 0": [-158, -158, -82, 0, 0, 0, 55, 78, 78, 149, 168, 168, 207, 207, 229, 229, 273, 273, 287, 334, 334, 348, 350, 350, 385, 399, 408, 418, 418, 438, 440, 440, 457, 457, 476, 507, 507, 520, 554, 554, 623, 643, 654, 654, 699], "ζ = 3/4*": [-148, -148, -70, 53, 53, 73, 105, 105, 106, 141, 174, 174, 207, 207, 235, 235, 267, 267, 301, 324, 324, 336, 359, 359, 371, 408, 410, 432, 432, 436, 446, 446, 458, 458, 480, 510, 510, 518, 551, 551, 621, 647, 647, 648, 699], "ζ = 3/2": [-138, -138, -55, 68, 68, 93, 128, 155, 155, 156, 167, 167, 197, 197, 252, 252, 260, 260, 305, 305, 319, 331, 338, 367, 367, 414, 425, 433, 438, 438, 455, 455, 472, 472, 484, 513, 513, 517, 548, 548, 618, 637, 637, 651, 697]}}, "density_of_states": {"bin_width_cm-1": 40, "percent_of_modes": [1, 2, 5, 7, 6, 8, 8, 7, 5, 8, 7, 11, 4, 7, 3, 6, 3, 2], "percent_imaginary": 4.2}, "mean_frequency_cm-1": null, "zero_point_energy_meV_per_atom": null, "vibrational_entropy_J_per_K_mol_atoms": null, "isochoric_heat_capacity_J_per_K_mol_atoms": null}, "structure": {"cell": {"a": 6.464, "c": 16.846}, "sites": [["Ca", "9d", 0.5, 0, 0.5], ["Zr", "9e", 0.5, 0, 0], ["W", "3a", 0, 0, 0], ["N", "6c", 0, 0, 0.2621], ["N", "18h", 0.1543, 0.8457, 0.0664]], "relaxed_in": "r²SCAN", "starting_structure": "a calculated one from the Alexandria database"}, "ground_state": {"method": "r²SCAN", "program": "our DFT code", "energy_above_hull_meV_per_atom": 50, "magnetic_order": "none"}, "notes_on_the_results": {"notes": ["There are imaginary modes at 4 of the 4 wavevectors that were calculated. The lowest calculated mode is 158i cm⁻¹ at Γ. It has 41% of its kinetic energy on N, 32% on W and 21% on Zr, and moves the atoms mostly perpendicular to c. N moves furthest. So the crystal would distort at 0 K, unless zero-point motion prevents it. Heat can make such a structure stable, which harmonic phonons can't show.", "The optical frequencies at Γ are without the shift of the longitudinal modes, which takes none above the highest.", "The sums over the modes don't count as values, since they need every mode to be real. With every imaginary mode, which is 4.2% of all, taken as a real one of the same size, the sums over the zone give a mean frequency of 349 cm⁻¹, a zero-point energy of 64.8 meV per atom, and at 298 K an entropy of 19.8 and a heat capacity of 19.3 J/(K·mol of atoms). The lowest gap in the spectrum runs from 654 to 691 cm⁻¹.", "The remaining notes are on the crystal's structure and ground state.", "At its size, the gap in r²SCAN is typically 20 to 40% too narrow, by our tests, and can be under half the real one."]}, "run_times": {"this_property": ["Our DFT code, r²SCAN single point (15 atoms, 400 k-points): 29 s on 4 vCPUs (Intel Xeon).", "Our DFT code, r²SCAN single point, 49 runs: from 14 s (15 atoms, 400 k-points) to 2.2 min (30 atoms, 200 k-points) on 16 vCPUs, summing to 43 min.", "Our DFT code, r²SCAN DFPT permittivity and Born charges with their ground state (15 atoms, 6×6×6 k-mesh, further k-points of its own for the field's response): 77 s on 16 vCPUs (Intel Xeon).", "phonopy, phonon spectrum and thermal properties from given force constants (15 atoms): 11 s on 4 vCPUs (Intel Xeon).", "phonopy, phonon density of states from given force constants (15 atoms): 5 s on 4 vCPUs (Intel Xeon).", "phonopy, phonon dispersion from given force constants (15 atoms): 2 s on 4 vCPUs (Intel Xeon).", "Together these used 12 vCPU-hours."]}}